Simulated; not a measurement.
{"molecule": "WF5(OH)", "what": "The cross section and rate for the ionisation of pentafluoro(hydroxo)tungsten by electrons, with its polarisability, in the gas", "formula": "HF5OW", "ligands": {"OH": "hydroxo"}, "about": "Each species is calculated as one molecule in vacuum, in its lowest form found. Molecules are chosen to fill series, and some have never been made.", "series": ["The ions of WF5X, in the gas", "The ions of WFₙ(OH), in the gas"], "method": {"structure": "The lowest form found of the neutral, a singlet, from starts that the learned potential OrbMol-v2 proposed. It was relaxed in ωB97X-D3(BJ), in PySCF.", "cross_section": "The binary-encounter-Bethe (BEB) model of Kim and Rudd (Phys. Rev. A 50, 3954), a formula with no fitted constant, on the binding and kinetic energies of Hartree–Fock orbitals from PySCF 2.15.1. Those are in def2-TZVP. The level with the largest share (100%) of the orbital that ωB97X-D3(BJ)'s ion lacks is moved to ωB97M-V's vertical ionisation energy, as is any that lies above that, and the others keep Hartree–Fock's energies, which are often too deep. The rates depend strongly on those levels, so they're rougher than the peak. It's the total over all the ions that a collision gives, but leaves out excitation followed by autoionisation. Orbitals of like energies are listed together. Atoms beyond Ne have that basis uncontracted, and SBKJC core potentials, after Huo and Kim (Chem. Phys. Lett. 319, 576). Ionisation from those cores is left out.", "on_G₀W₀'s_levels": "The same sum, on ωB97X-D3(BJ)'s orbitals in that basis, with their binding energies from PySCF's G₀W₀ (density-fitted, by analytic continuation), and with no level moved. Each estimates a band of the photoelectron spectrum, without spin–orbit coupling, though beyond about 20 eV a real band often breaks up into satellites. Levels that DFT puts deeper than 40 eV only keep DFT's energies, and are marked so. A level's make-up is Löwdin's, in the free atoms' orbitals.", "dipole_and_polarisability": "ωB97M-V without its VV10 term, in PySCF, with all electrons in x2c-TZVPPall and diffuse functions. The polarisability is the electronic part alone, from the dipole in small static fields."}, "checks_against_measurements": ["On 1 measured peak cross section of a transition metal's compound, BEB on Hartree–Fock's levels is off by 0.30 Å² (2.0%), but that is too few to judge. BEB on G₀W₀'s levels is off by 9.7%.", "The rates, and the cross sections away from the peak, aren't checked.", "On 23 measured first photoelectron bands of transition metals' compounds (mostly closed shells), G₀W₀ is off by a mean of 0.25 eV (2.6%) and at most 0.7 eV, which passes the limit of 5% that was set beforehand. Their deeper levels aren't checked.", "On 16 measured polarisabilities (of hydrides, halides, three metallocenes and OsO4), ωB97M-V is off by a mean of 0.31 Å³ (3.6%), which passes the limit of 6% that was set beforehand, as do its trends. It had no case like this one, so this counts as unchecked."], "vertical_ionisation_energy_eV": {"ωB97M-V": 13.8, "PBE0-D3(BJ)": 13.56, "r²SCAN-D4": 13.14, "B2GP-PLYP-D3(BJ)": 13.83, "CCSD(T)": 13.88}, "Hartree–Fock_orbitals_[binding_eV,kinetic_eV,electrons]": [[16.2, 67.8, 2, "moved to the ionisation energy"], [16.3, 70.6, 2], [17.8, 88.0, 6], [18.5, 85.9, 8], [19.1, 82.2, 4], [19.6, 79.1, 2], [20.8, 68.6, 6], [21.3, 76.5, 2], [22.0, 77.7, 2], [23.0, 59.5, 2], [38.3, 76.5, 2], [43.3, 107.8, 6], [44.3, 103.3, 4], [61.6, 50.8, 6], [102.1, 37.3, 2], [562.0, 794.3, 2], [716.6, 1013.4, 10]], "BEB_cross_section_Å²": {"15 eV": 0.0453, "20 eV": 0.584, "30 eV": 3.35, "50 eV": 6.71, "70 eV": 8.29, "100 eV": 9.18, "200 eV": 8.74, "500 eV": 5.93, "1000 eV": 3.81}, "its_peak": {"eV": 124, "Å²": 9.32}, "BEB_rate_coefficient_for_Maxwellian_electrons_m³_per_s": {"kT = 2 eV": {"value": 1.2e-17, "with_the_methods'_highest_and_lowest_ionisation_energies": [1.2e-17, 1.5e-17]}, "kT = 3 eV": {"value": 2.3e-16, "with_the_methods'_highest_and_lowest_ionisation_energies": [2.3e-16, 2.6e-16]}, "kT = 5 eV": {"value": 3.3e-15, "with_the_methods'_highest_and_lowest_ionisation_energies": [3.3e-15, 3.5e-15]}, "kT = 10 eV": {"value": 3.2e-14, "with_the_methods'_highest_and_lowest_ionisation_energies": [3.1e-14, 3.2e-14]}}, "on_G₀W₀'s_levels": {"G₀W₀_levels_[binding_eV,kinetic_eV,electrons,make-up]": [[14.1, 75.9, 4, "62% O 2p, 36% F 2p"], [15.1, 88.9, 6, "94% F 2p"], [15.7, 87.6, 8, "97% F 2p"], [16.3, 83.4, 4, "92% F 2p"], [16.8, 81.4, 2, "83% F 2p"], [17.9, 65.7, 6, "66% F 2p, 27% W 5d"], [18.3, 75.6, 2, "75% F 2p"], [18.9, 78.7, 2, "74% F 2p"], [20.4, 59.0, 2, "56% O 2p"], [32.8, 77.5, 2, "74% O 2s"], [36.7, 109.2, 6, "94% F 2s"], [37.6, 103.9, 4, "84% F 2s"], [54.7, 50.3, 6, "96% W 5p", "DFT's"], [90.6, 37.5, 2, "97% W 5s", "DFT's"], [525.2, 793.8, 2, "100% O 1s", "DFT's"], [674.6, 1012.9, 10, "100% F 1s", "DFT's"]], "BEB_cross_section_Å²": {"15 eV": 0.0644, "20 eV": 1.63, "30 eV": 5.22, "50 eV": 9.11, "70 eV": 10.8, "100 eV": 11.6, "200 eV": 10.7, "500 eV": 7.12, "1000 eV": 4.54}, "its_peak": {"eV": 114, "Å²": 11.7}, "BEB_rate_coefficient_for_Maxwellian_electrons_m³_per_s": {"kT = 2 eV": 3.1e-17, "kT = 3 eV": 5.3e-16, "kT = 5 eV": 6.1e-15, "kT = 10 eV": 4.9e-14}, "agreement": "Its first level, at 14.02 eV, is 2% above ωB97M-V's vertical ionisation energy. Its peak is 26% above that on Hartree–Fock's levels, and its rate at kT = 3 eV is 126% above theirs."}, "in_ωB97M-V": {"dipole_moment_D": 3.36, "mean_polarisability_Å³": 7.59}, "atoms_in_ωB97X-D3(BJ)_Å": "W 0.000 0.000 0.000; F -0.660 -0.245 -1.707; F 1.290 -1.299 -0.285; F 1.203 1.195 -0.730; F -1.252 1.322 0.265; F 0.729 0.398 1.649; O -1.089 -1.297 0.701; H -1.182 -2.225 0.920", "run_times": ["ωB97X-D3(BJ) relaxations of a neutral species, with its vibrations, and its single points in four functionals and with spin–orbit coupling, and its ions at that structure, its Hartree–Fock orbitals and its dipole in small fields, in PySCF (8 atoms): 1,110 s on 8 vCPUs (AMD EPYC).", "ωB97X-D3(BJ) single points of a neutral and its cation, with the neutral's Hartree–Fock orbitals and G0W0 levels, in PySCF (8 atoms): 69 s on 8 vCPUs (AMD EPYC)."]}